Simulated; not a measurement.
{"formula": "BeZnSi2As4", "space_group": "I-4", "property": "point defect", "of": {"defect": "As vacancy"}, "method": {"name": "HSE06 supercell at one k-point, with the atoms held where r²SCAN left them after a search in PBEsol, and corrected for its size", "program": "VASP 6.6.1, with our DFT code for the band gap and the permittivities, and pydefect 0.10.1 for the correction", "known_error": "Seven anion vacancies' levels were 0.5 eV from measured ones on average."}, "notes": ["Charges from +3 to −1 were calculated, in a supercell of 48 atoms whose images lie 10.2 Å apart. There, at one mean-value k-point, away from Γ, VASP relaxed 13 defect structures with PBEsol, and then, with r²SCAN, the best at each charge that the defect held. A relaxation stops, often at its first step in the second functional, once it is predicted to gain under 4 meV more in the first or 8 meV in the second, and that gain is counted. One that runs out of steps may have up to 50 meV left. The size correction (after Kumagai and Oba) uses a static permittivity of 11.5 to 11.7 by axis.", "Only the nearest neighbours are listed, so longer bonds may be left out.", "The remaining notes are on the crystal's structure and ground state.", "The gap in r²SCAN is typically 20 to 30% too narrow, by our tests."], "caution": "Some of these results are doubtful; see the notes after them.", "structure": {"cell": {"a": 5.464, "c": 10.814}, "sites": [["Be", "2a", 0, 0, 0], ["Zn", "2c", 0, 0.5, 0.25], ["Si", "2b", 0, 0, 0.5], ["Si", "2d", 0, 0.5, 0.75], ["As", "8g", 0.2374, 0.248, 0.8802]], "relaxed_in": "r²SCAN", "starting_structure": "a calculated one from the Open Quantum Materials Database"}, "values": {"host_band_gap_eV": 1.76, "stable_charges": [1, 0, -1], "transition_levels": [{"charges": "+1/0", "above_valence_band_eV": 0.57, "below_conduction_band_eV": 1.19}, {"charges": "0/-1", "above_valence_band_eV": 0.74, "below_conduction_band_eV": 1.02}]}, "ground_state": {"method": "r²SCAN", "program": "our DFT code", "energy_above_hull_meV_per_atom": 10, "magnetic_order": "none"}, "notes_on_the_results": {"notes": ["VASP then ran HSE06 on three of the defect's structures and on the perfect cell, with the atoms held. Those are the states that were stable in r²SCAN or might become so, and the hybrid hasn't tested any other charge. The valence-band top is the perfect cell's highest level, moved by r²SCAN's step from its k-point to the true top, and the gap of 1.8 eV is HSE06's by our DFT code.", "As the Fermi level rises through the gap, the defect's charge goes from +1 to 0, then −1. (+1/0) lies 0.57 eV above the valence-band top and 1.19 eV below the conduction-band bottom. (0/−1) lies 0.74 eV above the valence-band top and 1.02 eV below the conduction-band bottom.", "Counting from the valence-band top, the study from r²SCAN's energies, in the same gap, has (+1/0) at 0.57 eV; (0/−1) at 0.72 eV.", "At a charge of +1, its nearest Be (at first 2.28 Å away) moves about 0.45 Å outwards, its 2 nearest Si (at first 2.37 Å away) move about 0.2 Å inwards, and its nearest Zn (at first 2.42 Å away) moves about 0.2 Å outwards. At a charge of 0, with one unpaired electron and 43% of the atoms' spin on two Si, its nearest Be (at first 2.28 Å away) moves about 0.45 Å outwards, its 2 nearest Si (at first 2.37 Å away) move about 0.2 Å inwards, and its nearest Zn (at first 2.42 Å away) moves about 0.75 Å inwards. At a charge of −1, one Zn atom nearby moves 1.3 Å towards the site, and then has 2 Si at 2.52 to 2.62 Å and 2 As at 2.63 to 2.97 Å.", "The charge 0 is stable by only 0.09 eV, which is within this method's error, so it may not be stable at all."]}, "run_times": {"this_property": ["Our DFT code, r²SCAN single point (8 atoms, 75 k-points): 8 s on 4 vCPUs (AMD EPYC).", "Our DFT code, HSE06 single point with band energies (8 atoms, 5×5×5 k-mesh, bands at 4 k-points): 80 s on 16 vCPUs (AMD EPYC).", "Our DFT code, r²SCAN single point with band energies (8 atoms, 128 k-points, bands at 4 k-points): 11 s on 4 vCPUs (AMD EPYC).", "Our DFT code, r²SCAN DFPT Γ-point phonons, permittivity and Born charges with their ground state (8 atoms, 128 k-points, 432-point k-mesh for the density and further k-points of its own for the field's response): 55 s on 16 vCPUs (AMD EPYC).", "pydefect, finite-size charge corrections, 14 runs: 2 to 3 s each on 4 vCPUs (AMD EPYC), summing to 39 s.", "Its runs, timed or not, include those on the perfect crystal, and the semilocal search for the defect's structures."]}}